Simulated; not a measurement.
{"formula": "NaPbB5O9", "space_group": "P2_1/c", "property": "Bader charges", "method": {"name": "r²SCAN, with Bader's analysis of the density", "program": "our DFT code", "known_error": "In our tests on over 100 crystals, our DFT code's and VASP's mean charges of an element differed by 0.01 e in the median, and by about 0.3 e at most, in perchlorates, where our DFT code's match a calculation with all the electrons."}, "notes": ["Sites are numbered by element in the order of the structure's list, and are given only where an element's atoms differ by 0.05 e or more.", "A Bader charge is not an oxidation state: in a salt it's usually smaller, and in an alloy it also counts how the atoms share the space.", "Our own script averages the atoms' charges, and gives any maximum of the density on a bond between two like atoms of a non-metal or metalloid to those atoms.", "The values leave out spin–orbit coupling.", "The remaining notes are on the crystal's structure and ground state.", "The gap in r²SCAN is typically 20 to 30% too narrow, by our tests.", "With spin–orbit coupling a gap in r²SCAN is usually too narrow, so it needn't be nearer the real one than the gap without."], "caution": "The crystal's structure or ground state is in some doubt; see the notes after the results.", "structure": {"cell": {"a": 6.525, "b": 13.067, "c": 8.594, "beta": 104.74}, "sites": [["Na", "4e", 0.0351, 0.0886, 0.3704], ["Pb", "4e", 0.4107, 0.7112, 0.4442], ["B", "4e", 0.0449, 0.1516, 0.8535], ["B", "4e", 0.0806, 0.2455, 0.1178], ["B", "4e", 0.2934, 0.5516, 0.7538], ["B", "4e", 0.3349, 0.1129, 0.7257], ["B", "4e", 0.4105, 0.562, 0.1314], ["O", "4e", 0.0044, 0.6733, 0.4933], ["O", "4e", 0.0107, 0.7436, 0.7556], ["O", "4e", 0.0828, 0.5636, 0.7211], ["O", "4e", 0.2463, 0.1934, 0.6024], ["O", "4e", 0.267, 0.1287, 0.8706], ["O", "4e", 0.2722, 0.0139, 0.6492], ["O", "4e", 0.3334, 0.6526, 0.0731], ["O", "4e", 0.3715, 0.0426, 0.3181], ["O", "4e", 0.4309, 0.6264, 0.7312]], "relaxed_in": "r²SCAN", "starting_structure": "a measured one from the Crystallography Open Database"}, "values": {"mean_charges_e": {"Na": 0.9, "Pb": 1.5, "B": 2.43, "O": -1.62}, "charges_of_unlike_sites_e": {"O1": -1.63, "O2": -1.62, "O3": -1.63, "O4": -1.62, "O5": -1.6, "O6": -1.65, "O7": -1.52, "O8": -1.65, "O9": -1.62}, "mean_basin_volumes_Å3": {"Na": 8.8, "Pb": 23.6, "B": 1.4, "O": 15.1}}, "ground_state": {"method": "r²SCAN", "program": "our DFT code", "energy_above_hull_meV_per_atom": 0, "magnetic_order": "none"}, "notes_on_the_results": {"notes": ["The remaining notes are on the crystal's structure and ground state.", "The ground state's band edges weren't searched for again with spin–orbit coupling, so its gap with that may be too wide."]}, "run_times": {"this_property": ["Our DFT code, r²SCAN single point with Bader charges (64 atoms, 48 k-points): 49 s on 16 vCPUs (AMD EPYC)."]}}